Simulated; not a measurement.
{"formula": "Sc4CoSb", "space_group": "C2/c", "property": "magnetic ground state among collinear orders", "method": {"name": "r²SCAN", "program": "dft", "known_error": "On metals of V to Ni other than oxides and halides in our tests, it told rightly whether a magnet has a net moment or is an antiferromagnet in 82 of 96, made strong magnets' net moments 14% too large on average, and gave moments to 13 of 22 that have no magnetic order. Its competing phases and elements may have used any of our builds. Put on one zero, their energies agreed within 0.13 meV per atom in nine of ten, but about one magnetic run in fifty ended in another state."}, "notes": ["The moments are spins alone, and a site's is that within a sphere whose radius is about 0.4 of its atom's shortest bond.", "A label such as Sc1 counts that element's sites, in the structure's order.", "The values with spin–orbit coupling rest on a further run, with no atom moved and the spins started along c. All the others leave it out.", "Moments that are too large can reverse the polarisation's sign, as they do in iron.", "r²SCAN puts the magnetic metals Cr, Fe and Co too low in energy beside many of their compounds, so one that has been made can seem unstable, most of all where that element is among its competing phases.", "In our tests r²SCAN made most magnetic metals' net moments too large, a few by over half. A weak moment can be several times too large, and even a large one may not be real."], "caution": "Some of these results are doubtful; see the notes after them.", "structure": {"cell": {"a": 8.268, "b": 12.362, "c": 5.571, "beta": 113.39}, "sites": [["Sc", "8f", 0.1082, 0.1657, 0.0672], ["Sc", "8f", 0.2241, 0.4285, 0.3501], ["Co", "4e", 0, 0.0003, 0.25], ["Sb", "4e", 0, 0.6286, 0.25]], "relaxed_in": "r²SCAN", "starting_structure": "a calculated one from the Alexandria database"}, "values": {"magnetic_order": "ferromagnetic", "kind_of_order_is_decided_in_this_method": false, "net_moment_μB_per_formula_unit": 0.31, "magnetisation_T": 0.027, "site_moments_μB": {"Sc1": 0.07, "Sc2": 0.05, "Co": -0.25}, "spin_polarisation_at_fermi_level_percent": -35, "with_spin_orbit": {"sizes_of_spin_moments_μB": {"Co": 0.24}, "net_spin_moment_μB_per_formula_unit": 0.35}, "without_it_on_the_same_k_points": {"sizes_of_spin_moments_μB": {"Co": 0.24}, "net_spin_moment_μB_per_formula_unit": 0.35}, "list_of_orders": [{"order": "parallel spins on Co", "energy_meV_per_magnetic_atom": 0}, {"order": "spins opposed in all of the Co–Co pairs at 7.34 Å", "energy_meV_per_magnetic_atom": 0.6}, {"order": "spins opposed in half of the Co–Co pairs at 7.34 Å", "energy_meV_per_magnetic_atom": 1.7}, {"order": "no moments", "energy_meV_per_magnetic_atom": 8.1}]}, "ground_state": {"method": "r²SCAN", "program": "dft", "energy_above_hull_meV_per_atom": 54}, "notes_on_the_results": {"notes": ["By their coarse meshes of k-points, the list's energies can be several meV off.", "The polarisation is averaged over about 0.1 eV, and is negative since it favours the minority spin.", "The magnetic order is undecided, since the lowest states are too close to rank with confidence. One of them has opposed spins and no net moment, and the values are for another. DFT often gives a metal weak moments that the real one lacks, so this one's may not be real.", "This is the lowest state found from 11 collinear starts. The list's distances and energies, per Co, are from rougher runs with fewer k-points, on the structure relaxed from parallel spins. With the full k-points, and relaxed only where that promised a gain, the best other state lies 3.1 meV per Co higher."]}}